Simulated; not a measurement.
{"subject": "A step of wet etching: the Mo–O bond of MoO₂(OH)–OMoO₂OH, attacked in water by HF, with 2 further water molecules", "context": "The cluster is a free molecule that stands for one site of MoO₃, as on the metal in an oxidising bath, with no lattice to hold it. A metal starts with at most four neighbours here, fewer than it has in many solids, and so may react far more easily than its film. Its levels include its uptake of water, which is taken to be fast, so they aren't like for like with a nonmetal's. It can take up only the case's own few waters, which it shares with any second metal, so it may still have too few. The etchant is met in dilute HF. Clusters and etchants are crossed systematically, so this needn't be a workable etch, and one step's rate isn't a film's etch rate.", "cluster_smiles": "[O]=[Mo](=[O])([OH])[O:2][Mo:1](=[O])(=[O])[OH]", "etchant_smiles": "[FH:3]", "numbered_atoms": "1 is the centre, 2 leaves it, and 3 or an atom like it attacks. Protons on N, O, S and halogens are free to move, so the names are of the starting forms.", "total_charge": 0, "method": {"search": "A learned potential (OrbMol-v2), with a correction for the solvent that we fitted to DFT, searched at random for the complexes, intermediates and saddles, with protons passing directly or by way of the other molecules. It kept only paths on which the named etchant breaks the named bond, though a water may bind the centre too, and which leave the cluster's other bonds whole. So an attack by another of the molecules, on another bond or on a capping group may be faster. It also left out structures with a further bridge to a metal, which can be much lower. Most of that search ran on a quicker network that we taught to copy the potential, which then refined the lowest. A second search tried more of the waters on each metal, and other ways of sharing them and their protons, at the minima and saddles of the likelier paths, and a third did so again at those that then seemed to decide the barrier. DFT converged those that seemed clearly lower, and ωB97M-V chose among them. B3LYP-D4 binds each of a metal's ligands about 10 kJ/mol more weakly than ωB97M-V. That, and its liking for H₃O⁺, were then allowed for in choosing those forms, the paths and the side wells. All structures are closed shells, so no path by way of radicals, or of the solid's own electrons and holes, was searched.", "structures_and_vibrations": "B3LYP-D4 in PySCF, in a C-PCM continuum of water with SMD's radii (but at least 2 Å for metals), then converged the lowest candidates, followed each saddle downhill to both its ends by relaxations in short steps, and gave the vibrations, by differences of its forces. Its basis is def2-SVP on H to F, and def2-TZVP on heavier atoms without the main groups' f functions, with diffuse functions on N, chalcogens and halogens. Every structure, vibration and energy here is from DFT or beyond. ", "energies": "Final energies are single points by PySCF, in the def2-TZVPD basis with density fitting, in SMD's continuum of water at 25 °C, with SMD18's radii for Br and I and at least 2 Å for each metal. Elements past Kr have def2's scalar-relativistic core potentials, and there is no other relativity, no spin–orbit coupling and no counterpoise correction. The second continuum is C-PCM, with 1.2 times the van der Waals radii (1.32 Å for H, and at least 2.4 Å for metals) and no surface tensions. The values in a vacuum are on the same structures. There most ions with two or more negative charges don't bind their last electrons, which only the basis holds in. CCSD(T) is a composite estimate of its basis limit in a vacuum, with ωB97M-V's solvation energy added: Hartree–Fock in quadruple zeta, MP2's correlation extrapolated from triple and quadruple zeta (both by PySCF), and Psi4's DLPNO-CCSD(T) less its local MP2 in triple zeta, with its normal cut-offs, but for a tight one on pairs and looser ones on triples. The bases are jun-cc-pV(n+d)Z for H, B to F and Al to Cl, cc-pwCVnZ for the d block, and aug-cc-pwCVnZ less its highest diffuse shell for the heavier p block, with core potentials from Cu on. The d block's outer cores and the heavier p block's d shells are correlated, and other cores are frozen. On 14 small reactions of ours, the local approximation was 0.014 eV (0.6% of their mean size) from canonical CCSD(T) on average, and at most 0.04 eV (3%), and bound every complex a little too weakly.", "charges_and_bond_orders": "Charges, Wiberg's bond orders (both in intrinsic atomic orbitals) and frontier levels are ωB97M-V's in SMD. Atoms are numbered by their lines in that point's own structure, and angles are in degrees.", "free_energies": "A free energy adds to each method's energy the zero-point and thermal terms of a rigid rotor and harmonic oscillator, with Grimme's free-rotor entropy for soft modes, at 1 mol/L. Each state is the lowest arrangement that was found for it, with no symmetry number or entropy of conformers, so values are for one bond. Changes of conformer and of hydrogen bonds, the moves of protons away from an intermediate's centre or within the reactants' and products' complexes, and a metal's uptake of water are all taken to be fast.", "barriers_and_rates": "The barrier is the largest rise in free energy along the path, from the separate reactants, their complex, or any intermediate that is reached before that rise's top. B3LYP-D4, with estimated thermal terms, judges which minima off the path are so reached. But where such a minimum seemed deep enough to raise the barrier, and its way in lay within about 30 kJ/mol of that top, ωB97M-V at 25 °C settles it for all methods. Every method's barrier is along the path that is lowest by ωB97M-V, which needn't be its own lowest. Rates are Eyring's, with no tunnelling or recrossing. The continuum is that of pure water at 25 °C at every temperature, which is a rough stand-in for a hot or concentrated bath, and its own entropy is counted in the energy. Bringing molecules together costs a gas's entropy here, so a barrier from the separate reactants probably grows too fast with temperature, by roughly 15 kJ/mol in 100 K, and these rates give no reliable activation energy."}, "known_errors": "These calculations missed their check against measurements, in every method. On 31 measured rates of molecules in water, ωB97M-V's barriers are 13 kJ/mol (17%) off on average, which is over a hundredfold in rate. It orders 49 of 53 clearly different pairs of molecules' rates rightly, but its differences are about as far off as the measured ones are large. Against 19 etch rates of Si, Ge and their compounds, each taken as one site's barrier, it's 27 kJ/mol (30%) off, and orders only 16 of 21 clear pairs rightly, so it doesn't predict selectivities. Its 22 activation energies are 30 kJ/mol (51%) too low on average. No molecule tested an oxidation, fluoride's attack on Si, or any bond of Si or Ge but Si–O, and nothing tested HfO₂, ZrO₂, a low-k film or any III–V compound but AlN. For metals, ωB97M-V's barriers are 15 kJ/mol (29%) too low on average for eight exchanges on dissolved Al and Ga. Against nine etch rates of metals' oxides they are 44 (54%) too low, and order only 8 of 14 clear pairs rightly. In our own tests, three new searches in place of the one, with an earlier and less thorough way of following them up, moved 102 barriers by 4 kJ/mol (6%) on average, 13 of them by over 10, and by at most 26. Converging and vibrating the structures again in a triple-zeta basis on every atom moved 21 smaller cases' barriers by 1.2 kJ/mol (1.4%) on average, and by at most 4. The forces leave out the grid's response. Adding it, on a finer grid, moved 34 structures' free energies by 0.3 kJ/mol on average (0.4% of a typical barrier), and by at most 3.", "separate_reactants": {"about": "The zero of every level is the cluster alone at 1 mol/L, and the etchant together with its waters at 1 mol/L, each in the continuum. Its metal has taken up no more water there, so the other levels include any that it then binds.", "cluster": {"centre": "Mo6", "centre's_charge": 1.97, "centre's_neighbours": [{"atoms": "Mo6–O5", "group": "O(Mo), which leaves", "length_ang": 1.88, "bond_order": 0.76, "charge": -0.8, "hydrogen_bonds_accepted": 0}, {"atoms": "Mo6–O7", "group": "O", "length_ang": 1.697, "bond_order": 1.72, "charge": -0.62, "hydrogen_bonds_accepted": 0, "angle_from_the_leaving_atom": 110}, {"atoms": "Mo6–O8", "group": "O", "length_ang": 1.695, "bond_order": 1.73, "charge": -0.61, "hydrogen_bonds_accepted": 0, "angle_from_the_leaving_atom": 108}, {"atoms": "Mo6–O9", "group": "OH", "length_ang": 1.867, "bond_order": 0.87, "charge": -0.77, "hydrogen_bonds_accepted": 0, "angle_from_the_leaving_atom": 111}], "highest_filled_eV": -11.493, "lowest_empty_eV": -0.696, "imaginary_modes_counted_as_real_per_cm": ["28i"]}, "etchant_with_its_waters": {"molecules": "HF + 2 H₂O", "highest_filled_eV": -11.916}}, "mechanism": "binding first: the metal takes a new group, beside its waters or in place of one, and the bond breaks afterwards", "lowest_path_found": [{"point": "the reactants' complex", "molecules": "Mo₂H₆O₉ + HF", "free_energy_at_25_C_kJ_per_mol": {"ωB97M-V": 6.7, "PBE0-D3(BJ)": 20.4, "r²SCAN-D4": 5.5, "LC-ωPBE-D3(BJ)": 10.4, "ωB97M-V in C-PCM": -12.9}, "energy_without_thermal_terms_by_ωB97M-V_kJ_per_mol": -54.0, "centre": "Mo6", "centre's_charge": 1.89, "centre's_neighbours": [{"atoms": "Mo6–O5", "group": "O(Mo), which leaves", "length_ang": 1.945, "bond_order": 0.65, "charge": -0.8, "hydrogen_bonds_accepted": 0}, {"atoms": "Mo6–O1", "group": "OH₂", "length_ang": 2.35, "bond_order": 0.18, "charge": -0.74, "hydrogen_bonds_accepted": 0, "angle_from_the_leaving_atom": 76}, {"atoms": "Mo6–O4", "group": "OH", "length_ang": 1.954, "bond_order": 0.65, "charge": -0.77, "hydrogen_bonds_accepted": 1, "angle_from_the_leaving_atom": 148}, {"atoms": "Mo6–O7", "group": "O", "length_ang": 1.699, "bond_order": 1.76, "charge": -0.58, "hydrogen_bonds_accepted": 0, "angle_from_the_leaving_atom": 99}, {"atoms": "Mo6–O8", "group": "O", "length_ang": 1.695, "bond_order": 1.78, "charge": -0.57, "hydrogen_bonds_accepted": 0, "angle_from_the_leaving_atom": 101}, {"atoms": "Mo6–O12", "group": "OH₂", "length_ang": 2.401, "bond_order": 0.15, "charge": -0.73, "hydrogen_bonds_accepted": 0, "angle_from_the_leaving_atom": 74}]}, {"point": "saddle 1", "what": "Between the two ends of its descents, Mo6–F10 forms and H15 moves from F10 to O11.", "unstable_mode_per_cm": "56i", "that_mode_mostly_changes": ["Mo6–F10"], "free_energy_at_25_C_kJ_per_mol": {"ωB97M-V": 26.9, "PBE0-D3(BJ)": 31.3, "r²SCAN-D4": 15.9, "LC-ωPBE-D3(BJ)": 31.8, "ωB97M-V in C-PCM": 12.1}, "energy_without_thermal_terms_by_ωB97M-V_kJ_per_mol": -39.8, "centre": "Mo6", "centre's_charge": 1.93, "centre's_neighbours": [{"atoms": "Mo6–O5", "group": "O(Mo), which leaves", "length_ang": 1.87, "bond_order": 0.78, "charge": -0.8, "hydrogen_bonds_accepted": 0}, {"atoms": "Mo6–O7", "group": "OH", "length_ang": 1.88, "bond_order": 0.84, "charge": -0.78, "hydrogen_bonds_accepted": 0, "angle_from_the_leaving_atom": 115}, {"atoms": "Mo6–O8", "group": "O", "length_ang": 1.697, "bond_order": 1.74, "charge": -0.61, "hydrogen_bonds_accepted": 0, "angle_from_the_leaving_atom": 106}, {"atoms": "Mo6–O9", "group": "O", "length_ang": 1.699, "bond_order": 1.7, "charge": -0.63, "hydrogen_bonds_accepted": 0, "angle_from_the_leaving_atom": 111}, {"atoms": "Mo6–F10", "group": "FH", "length_ang": 2.76, "bond_order": 0.06, "charge": -0.56, "hydrogen_bonds_accepted": 1, "angle_from_the_leaving_atom": 77}], "other_changing_bonds": [{"atoms": "F10–H15", "length_ang": 1.07, "bond_order": 0.48}, {"atoms": "O11–H15", "length_ang": 1.302, "bond_order": 0.34}]}, {"point": "intermediate 1", "what": "an intermediate with the bond whole, and a new group other than water on the metal", "molecules": "Mo₂H₅O₈F + H₂O", "free_energy_at_25_C_kJ_per_mol": {"ωB97M-V": -23.1, "PBE0-D3(BJ)": -11.3, "r²SCAN-D4": -28.7, "LC-ωPBE-D3(BJ)": -19.9, "ωB97M-V in C-PCM": -28.6}, "energy_without_thermal_terms_by_ωB97M-V_kJ_per_mol": -96.4, "centre": "Mo6", "centre's_charge": 1.92, "centre's_neighbours": [{"atoms": "Mo6–O5", "group": "O(Mo), which leaves", "length_ang": 1.936, "bond_order": 0.66, "charge": -0.8, "hydrogen_bonds_accepted": 0}, {"atoms": "Mo6–O7", "group": "O", "length_ang": 1.696, "bond_order": 1.77, "charge": -0.58, "hydrogen_bonds_accepted": 0, "angle_from_the_leaving_atom": 100}, {"atoms": "Mo6–O8", "group": "O", "length_ang": 1.698, "bond_order": 1.77, "charge": -0.58, "hydrogen_bonds_accepted": 0, "angle_from_the_leaving_atom": 98}, {"atoms": "Mo6–O9", "group": "OH₂", "length_ang": 2.348, "bond_order": 0.19, "charge": -0.75, "hydrogen_bonds_accepted": 0, "angle_from_the_leaving_atom": 83}, {"atoms": "Mo6–F10", "group": "F", "length_ang": 1.917, "bond_order": 0.58, "charge": -0.56, "hydrogen_bonds_accepted": 0, "angle_from_the_leaving_atom": 150}, {"atoms": "Mo6–O12", "group": "OH₂", "length_ang": 2.332, "bond_order": 0.19, "charge": -0.73, "hydrogen_bonds_accepted": 0, "angle_from_the_leaving_atom": 79}]}, {"point": "saddle 2", "what": "Between the two ends of its descents, Mo6–O5 breaks and H14 moves from O9 to O4.", "unstable_mode_per_cm": "110i", "that_mode_mostly_changes": ["O4–H14", "O9–H14"], "free_energy_at_25_C_kJ_per_mol": {"ωB97M-V": 22.5, "PBE0-D3(BJ)": 34.6, "r²SCAN-D4": 12.1, "LC-ωPBE-D3(BJ)": 26.3, "ωB97M-V in C-PCM": 5.2}, "energy_without_thermal_terms_by_ωB97M-V_kJ_per_mol": -43.1, "centre": "Mo6", "centre's_charge": 1.99, "centre's_neighbours": [{"atoms": "Mo6–O5", "group": "O(Mo), which leaves", "length_ang": 3.098, "bond_order": 0.04, "charge": -0.59, "hydrogen_bonds_accepted": 0}, {"atoms": "Mo6–O7", "group": "O", "length_ang": 1.71, "bond_order": 1.61, "charge": -0.65, "hydrogen_bonds_accepted": 1, "angle_from_the_leaving_atom": 77}, {"atoms": "Mo6–O8", "group": "O", "length_ang": 1.698, "bond_order": 1.72, "charge": -0.62, "hydrogen_bonds_accepted": 0, "angle_from_the_leaving_atom": 175}, {"atoms": "Mo6–O9", "group": "OH", "length_ang": 1.807, "bond_order": 1.09, "charge": -0.74, "hydrogen_bonds_accepted": 0, "angle_from_the_leaving_atom": 73}, {"atoms": "Mo6–F10", "group": "F", "length_ang": 1.881, "bond_order": 0.63, "charge": -0.53, "hydrogen_bonds_accepted": 0, "angle_from_the_leaving_atom": 69}], "other_changing_bonds": [{"atoms": "O4–H14", "length_ang": 1.355, "bond_order": 0.28}, {"atoms": "O9–H14", "length_ang": 1.094, "bond_order": 0.55}]}, {"point": "the products' complex", "molecules": "MoH₅O₅F + MoH₂O₄", "free_energy_at_25_C_kJ_per_mol": {"ωB97M-V": 4.0, "PBE0-D3(BJ)": 15.6, "r²SCAN-D4": -2.9, "LC-ωPBE-D3(BJ)": 8.8, "ωB97M-V in C-PCM": -10.0}, "energy_without_thermal_terms_by_ωB97M-V_kJ_per_mol": -67.0, "centre": "Mo6", "centre's_charge": 1.95, "centre's_neighbours": [{"atoms": "Mo6–O5", "group": "OH(Mo), which leaves", "length_ang": 3.993, "bond_order": 0, "charge": -0.77, "hydrogen_bonds_accepted": 0}, {"atoms": "Mo6–O7", "group": "OH", "length_ang": 1.935, "bond_order": 0.7, "charge": -0.78, "hydrogen_bonds_accepted": 1}, {"atoms": "Mo6–O8", "group": "O", "length_ang": 1.702, "bond_order": 1.72, "charge": -0.57, "hydrogen_bonds_accepted": 1}, {"atoms": "Mo6–O9", "group": "O", "length_ang": 1.697, "bond_order": 1.77, "charge": -0.58, "hydrogen_bonds_accepted": 0}, {"atoms": "Mo6–F10", "group": "F", "length_ang": 1.92, "bond_order": 0.58, "charge": -0.56, "hydrogen_bonds_accepted": 0}, {"atoms": "Mo6–O11", "group": "OH₂", "length_ang": 2.325, "bond_order": 0.2, "charge": -0.75, "hydrogen_bonds_accepted": 0}, {"atoms": "Mo6–O12", "group": "OH₂", "length_ang": 2.342, "bond_order": 0.19, "charge": -0.74, "hydrogen_bonds_accepted": 0}]}], "barrier": {"at_25_C_kJ_per_mol": {"ωB97M-V": 45.6, "PBE0-D3(BJ)": 45.9, "r²SCAN-D4": 40.8, "LC-ωPBE-D3(BJ)": 46.3, "ωB97M-V in C-PCM": 33.8}, "range_over_the_methods_kJ_per_mol": 12.5, "that_range_as_percent_of_ωB97M-V's_barrier": 27, "by_ωB97M-V_it_runs": "from intermediate 1 to saddle 2", "its_parts_by_ωB97M-V_kJ_per_mol": {"energy_in_a_vacuum": -1.3, "the_continuum": 54.6, "zero_point_energy": -9.1, "thermal_enthalpy": -2.0, "minus_T_times_entropy": 3.3}, "the_same_rise_by_the_structures'_B3LYP-D4_kJ_per_mol": 53.7}, "rates": [{"celsius": 25, "barrier_by_ωB97M-V_kJ_per_mol": 45.6, "log10_of_the_rate_per_second_with_1_mol_per_L_of_etchant": {"ωB97M-V": 4.8, "PBE0-D3(BJ)": 4.7, "r²SCAN-D4": 5.6, "LC-ωPBE-D3(BJ)": 4.7, "ωB97M-V in C-PCM": 6.9}}, {"celsius": 80, "barrier_by_ωB97M-V_kJ_per_mol": 46.3, "log10_of_the_rate_per_second_with_1_mol_per_L_of_etchant": {"ωB97M-V": 6.0, "PBE0-D3(BJ)": 6.0, "r²SCAN-D4": 6.7, "LC-ωPBE-D3(BJ)": 5.9, "ωB97M-V in C-PCM": 7.8}}], "net_reaction": {"about": "That bond's reaction with the neutral reagent, between separate molecules in the continuum with no explicit water, each at 1 mol/L but for water, which is pure. Against eight measured equilibria, ωB97M-V's net reactions are 28 kJ/mol (109%) too favourable for the four in which HF replaces a borate's OH, and 6 (47%) off on average for the rest. Against the NBS tables (Wagman et al., J. Phys. Chem. Ref. Data 11, Suppl. 2, 1982), ωB97M-V in SMD hydrates a lone HF 14 kJ/mol (43%) too weakly, and a water 4 kJ/mol (16%) too strongly, which by itself makes the side with HF too high.", "smiles": "F + [O]=[Mo](=[O])([OH])[O][Mo](=[O])(=[O])[OH] >> [O]=[Mo](=[O])([OH])[F] + [O]=[Mo](=[O])([OH])[OH]", "free_energy_at_25_C_kJ_per_mol": {"ωB97M-V": -15.1, "PBE0-D3(BJ)": -8.4, "r²SCAN-D4": -15.9, "LC-ωPBE-D3(BJ)": -12.6, "CCSD(T)": 0.5, "ωB97M-V in C-PCM": -13.3}, "energy_without_thermal_terms_by_ωB97M-V_kJ_per_mol": -7.0}, "other_saddles_or_held_points": {"about": "These are the structures' own B3LYP-D4 energies, with no thermal terms, above the reactants' complex. None is on the paths above.", "list": [{"between": ["intermediate 1", "an intermediate with the bond whole, and a new group other than water on the metal"], "is_a_saddle": true, "energy_kJ_per_mol": 7.6, "changing_bonds_ang": ["O–H 1.24", "O–H 1.79", "O–H 1.18"]}, {"between": ["the products' complex", "an intermediate with the bond whole, and a new group other than water on the metal"], "is_a_saddle": true, "energy_kJ_per_mol": 8.0, "changing_bonds_ang": ["O–Mo 2.73", "O–H 1.25", "O–H 1.17"]}]}, "starts_in_the_search": 10041, "series": ["MO₂(OH)–OMO₂OH, in which what changes is the element M", "MoO₂(OH)–OMoO₂OH with each etchant"], "structures_ang": {"the separate cluster": ["O 0.013 0.832 -2.370", "Mo 0.244 -0.690 -1.662", "O 1.974 -1.318 -1.981", "O -0.847 -1.778 -2.377", "O -0.124 -0.597 0.179", "Mo -0.273 0.577 1.640", "O 0.750 1.913 1.423", "O 0.221 -0.248 3.037", "O -2.016 1.222 1.820", "H 2.702 -0.685 -2.125", "H -2.645 0.774 2.417"], "the reactants' complex": ["O 0.172 0.580 -1.535", "Mo 2.186 -0.866 1.255", "O 1.674 -1.138 2.859", "O -2.325 0.364 -0.509", "O 0.910 -1.444 0.033", "Mo -0.968 -1.016 -0.241", "O -1.628 -1.842 1.089", "O -1.331 -1.967 -1.596", "O 2.739 0.922 1.043", "F -3.085 1.219 -2.695", "O 3.545 -1.850 0.993", "O -0.158 0.616 1.323", "H -0.352 0.999 -2.237", "H -2.780 0.881 -1.820", "H 3.588 1.096 0.598", "H 0.987 0.263 -1.955", "H -2.491 0.982 0.223", "H -0.615 0.674 2.177", "H -0.067 1.526 0.995"], "saddle 1": ["O -2.531 -2.132 -0.344", "Mo -1.613 -0.790 -0.817", "O -2.064 -0.644 -2.645", "O -2.238 0.512 0.100", "O 0.123 -1.289 -0.268", "Mo 1.629 -1.442 0.830", "O 3.216 -0.724 0.124", "O 1.959 -3.104 0.941", "O 1.297 -0.904 2.407", "F 1.388 1.290 0.525", "O -0.540 1.891 1.766", "O -0.064 0.946 -1.780", "H 3.350 0.235 0.240", "H -0.531 1.484 2.649", "H 0.544 1.570 1.121", "H -2.668 -1.308 -3.023", "H -1.267 1.444 1.270", "H -0.529 1.757 -2.039", "H 0.540 1.208 -1.055"], "intermediate 1": ["O 0.691 1.647 1.512", "Mo 0.926 2.061 -0.285", "O 2.426 1.468 -0.845", "O 0.898 3.757 -0.467", "O -0.441 1.294 -1.266", "Mo -1.279 -0.384 -1.745", "O -0.480 -0.717 -3.203", "O -2.791 0.226 -2.222", "O 0.615 -1.297 -0.702", "F -1.857 -2.150 -1.275", "O 1.029 -0.938 2.000", "O -1.851 -0.246 0.511", "H 0.374 -1.311 2.612", "H 1.448 -0.968 -1.078", "H 0.716 -1.202 0.276", "H -1.359 0.389 1.059", "H 1.892 -1.247 2.322", "H -1.845 -1.083 1.004", "H 0.888 0.701 1.793"], "saddle 2": ["O -0.840 -0.580 2.591", "Mo 0.027 -0.996 0.942", "O 0.588 -2.547 1.358", "O 0.002 -1.181 -1.055", "O 1.408 0.001 0.951", "Mo 2.071 1.872 -1.427", "O 0.661 2.577 -0.766", "O 2.574 2.852 -2.719", "O 1.675 0.252 -2.121", "F 3.469 1.857 -0.169", "O -1.256 0.854 0.229", "O -2.112 -1.877 0.501", "H -0.853 -1.140 -1.514", "H 0.909 -0.394 -1.681", "H -1.860 1.284 0.854", "H -1.047 0.347 2.795", "H -0.660 1.561 -0.109", "H -2.122 -2.727 0.031", "H -2.635 -2.016 1.308"], "the products' complex": ["O -1.087 3.235 -3.134", "Mo -0.893 1.965 -2.020", "O 0.490 1.035 -2.435", "O -2.417 0.882 -2.068", "O -0.657 2.653 -0.323", "Mo -0.388 -1.069 1.098", "O 0.151 0.781 1.273", "O -1.680 -0.824 0.018", "O -1.107 -1.360 2.607", "F 0.050 -2.894 0.691", "O 1.177 -0.931 -0.617", "O 1.684 -1.262 2.173", "H -2.354 0.102 -1.467", "H 0.822 0.991 1.944", "H 0.986 -0.228 -1.282", "H 2.449 -1.254 1.573", "H -0.304 1.981 0.355", "H 1.795 -2.048 2.733", "H 1.283 -1.755 -1.120"]}, "run_times": ["search by a learned potential (OrbMol-v2) plus a model of solvation, 6 runs (8 to 19 atoms): 65 to 1,055 s each on 16 vCPUs (AMD EPYC, Intel Xeon).", "convergence of saddles, with the descents to their ends, by B3LYP-D4 in C-PCM water, in PySCF, 9 runs (19 atoms): 473 to 1,351 s each on 8 vCPUs (AMD EPYC).", "relaxation of the lowest candidates by B3LYP-D4 in C-PCM water, in PySCF, 8 runs (11 to 19 atoms): 114 to 577 s each on 8 vCPUs (AMD EPYC, Intel Xeon).", "vibrations by B3LYP-D4 in C-PCM water, in PySCF, 7 runs (11 to 19 atoms): 165 to 946 s each on 16 vCPUs (AMD EPYC, Intel Xeon).", "def2-TZVPD single points in PySCF, in four functionals in SMD water, and in ωB97M-V also in C-PCM and a vacuum, 18 runs (2 to 19 atoms): 11 to 1,546 s each on 4 vCPUs (AMD EPYC, Intel Xeon).", "relaxation of the lowest candidates by B3LYP-D4 in C-PCM water, in PySCF, 4 runs (2 to 8 atoms): 12 to 100 s each on 4 vCPUs (AMD EPYC).", "vibrations by B3LYP-D4 in C-PCM water, in PySCF, 4 runs (2 to 8 atoms): 7 to 69 s each on 4 vCPUs (AMD EPYC, Intel Xeon).", "search by a learned potential (OrbMol-v2) plus a model of solvation, 3 runs (2 to 7 atoms): 11 to 157 s each on 4 vCPUs (AMD EPYC)."]}